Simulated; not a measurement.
{"formula": "NiPd", "space_group": "Pmma", "property": "electric field gradients and quadrupole couplings", "method": {"name": "r²SCAN", "program": "our DFT code", "known_error": "In our tests on 74 crystals, none a known magnet or with a U, 83 quadrupole couplings lay typically 10% from the measured ones, but small ones can be far off, and in four salts with nearly degenerate d orbitals Fe's Mössbauer splittings were mostly 1.6 to 3 times too large."}, "notes": ["The gradients are for atoms at rest. Vzz is the tensor's principal value of largest size. A coupling is the size of eQVzz/h, for the isotope's tabulated quadrupole moment Q (Stone, IAEA, INDC(NDS)-0833, 2021). A site's number counts its element's sites in the structure's order.", "The gradients are those of the magnetic state, whose order, uneven filling of the orbitals or slight distortion can give a site a gradient or an asymmetry that the structure's symmetry forbids. Where it makes a site's atoms differ, the largest is given. An NQR line leaves out the hyperfine field of that order, which would split it.", "The remaining notes are on the crystal's structure and ground state.", "r²SCAN can give a metal moments that are too large, or that the real one lacks, and can choose the wrong order."], "caution": "Some of these results are doubtful; see the notes after them.", "values": {"sites": {"Ni1": {"Vzz_1e21_V_per_m2": -0.69, "asymmetry": 0.04, "Vzz_axis": "along c", "isotope": "61Ni", "quadrupole_coupling_size_MHz": 2.7, "highest_NQR_line_MHz": 1.35}, "Ni2": {"Vzz_1e21_V_per_m2": 1.91, "asymmetry": 0.35, "Vzz_axis": "at 45° to its shortest bond (to Pd)", "isotope": "61Ni", "quadrupole_coupling_size_MHz": 7.5, "highest_NQR_line_MHz": 3.82}, "Pd1": {"Vzz_1e21_V_per_m2": 1.14, "asymmetry": 0.52, "isotope": "105Pd", "quadrupole_coupling_size_MHz": 18.1, "highest_NQR_line_MHz": 5.19}, "Pd2": {"Vzz_1e21_V_per_m2": 2.17, "asymmetry": 0.39, "isotope": "105Pd", "quadrupole_coupling_size_MHz": 34.6, "highest_NQR_line_MHz": 10.1}}}, "structure": {"cell": {"a": 12.87, "b": 2.704, "c": 4.489}, "sites": [["Ni", "2e", 0.25, 0, 0.0348], ["Ni", "4i", 0.0845, 0, 0.6893], ["Pd", "2f", 0.25, 0.5, 0.5504], ["Pd", "4j", 0.0818, 0.5, 0.1904]], "relaxed_in": "r²SCAN", "starting_structure": "a calculated one from the Alexandria database"}, "ground_state": {"method": "r²SCAN", "program": "our DFT code", "energy_above_hull_meV_per_atom": 44, "magnetic_order": "ferromagnetic"}, "notes_on_the_results": {"notes": ["By Löwdin's projections, Ni1's d orbitals hold 8.72 electrons, and dxy + dx²−y² − (dxz + dyz)/2 − dz² is 0.00, with z along the axis of Vzz; Ni2's d orbitals hold 8.70 electrons, and dxy + dx²−y² − (dxz + dyz)/2 − dz² is +0.09, with z along the axis of Vzz. These counts move charge from anions to cations, so they compare only between sites with like neighbours, and to about 0.03 electron. A positive imbalance makes Vzz more positive, but uneven p orbitals, which aren't counted, often outweigh it.", "The gradient at Pd1 and Pd2 is what is left of large parts that cancel. In our repeats of gradients over 0.3 × 10²¹ V/m² that passed our other checks, our DFT code's and VASP's sizes differed by over a quarter at 3 of 36 sites of Pd and 12 of 55 of Pt.", "The gradient at Ni1 and Ni2 is less sure than the known error says. In our repeats of gradients over 0.3 × 10²¹ V/m² that passed our other checks, our DFT code's and VASP's sizes differed by over a quarter at 17 of 48 sites of Ni and 12 of 44 of Ir, against 4% of all others.", "At Pd1 and Pd2, a coarser mesh of k-points may change the gradient by up to a quarter, or by 0.04 × 10²¹ V/m² where it is small."]}, "run_times": {"this_property": ["Our DFT code, r²SCAN single point with electric field gradients, 2 runs (12 atoms, spin-polarised): 80 s (576 k-points) and 2.0 min (1,188 k-points) on 16 vCPUs (AMD EPYC).", "Our DFT code, r²SCAN single point (12 atoms, 576 k-points, spin-polarised): 84 s on 16 vCPUs (AMD EPYC).", "Together these used 76 vCPU-minutes."]}}